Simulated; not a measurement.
{"material": "amorphous As₂₄Sb₂₁Ge₉Se₄₆", "family": "infrared chalcogenide glasses", "design": {"base": "Se", "second": "As", "second_percent": 24, "third": "Ge", "third_percent": 9, "fourth": "Sb", "fourth_percent": 21}, "nominal_atomic_percent": {"As": 24.0, "Ge": 9.0, "Sb": 21.0, "Se": 46.0}, "method": "One cell of this glass, which learned potentials quenched from the melt and DFT then relaxed. One cell's values scatter about the glass's. The melts were cooled under a load, which was chosen to bring six trial glasses near their measured densities. So fast a quench leaves more disorder than a real glass has, and the composition may really crystallise or unmix. VASP then calculated the cells in r²SCAN+rVV10 at one k-point, without spin. A cell counts as relaxed if no force is over 0.15 eV/Å. A learned potential proposes how the ions follow a strain or a field, and directions in which it slides are pinned. That can leave one cell's modulus a fifth too high. The moduli are Voigt's averages, an upper bound. Neighbours are counted within 0.4 Å of the sum of their covalent radii but not across four-membered rings, and their means are over the atoms. The mean bond length averages each kind of bond's median. The formation energy is from the elements' crystals and molecules, whose runs had their own cutoff and k-meshes, with no correction. The electrons' responses are plain r²SCAN's. The spectrum is of independent electrons on a finer mesh, with the empty bands raised by HSE06's shift. Tauc's line is fitted where α is 100,000 to 400,000 per cm. The index is at 1550 nm, from that spectrum alone. The index leaves out the defects' absorption, below the Tauc gap or under 0.25 eV in r²SCAN. A nearly gapless cell's index can be a fifth from the others'.", "check_against_measurements": {"summary": "Against measurements on chalcogenide films and glasses, this method's mean error, and its root-mean-square error in a change, were: density 3% low and 4% (32 cases, and 1 with no value); Young's modulus 14% low and 20% (32 cases); index 7% high and 11% (18 cases); dielectric constant κ 4% high and 24% (8 cases, and 2 with no value); Tauc gap 22% low and 29% (27 cases). Over amorphous materials of all sorts, they were 1% high and 2% for 50 bond lengths, and 1% high and 13% for 53 coordination numbers. Between like materials the Tauc gap did no better than predicting no change. There were too few cases to judge dielectric constant κ. No formation energy or thermal conductivity was compared.", "properties": {"density": {"bar": "met", "least_change_taken_as_resolved": "10%"}, "Young's modulus": {"bar": "missed, with an error in a change of 20%, against a bar of 13% and 44% for predicting no change", "least_change_taken_as_resolved": "22%"}, "refractive index": {"bar": "missed, with an error in a change of 11%, against a bar of 3.5% and 22% for predicting no change", "least_change_taken_as_resolved": "13%"}, "mean bond length": {"bar": "missed, with an error in a change of 2.7% among films, against a bar of 2% and 22% for predicting no change", "least_change_taken_as_resolved": "4%"}, "mean coordination number": {"bar": "missed, with an error in a change of 13% (15% among films), against a bar of 10% and 69% for predicting no change", "least_change_taken_as_resolved": "17%"}}, "failed": {"Tauc gap, between like materials": "an error in a change of 29%, against a bar of 9% and 24% for predicting no change"}}, "atoms_in_the_cell": {"As": 23, "Ge": 9, "Sb": 21, "Se": 45}, "density_g_per_cm3": 4.825, "youngs_modulus_gpa": 20.292, "mean_coordination": 2.694, "mean_bond_length_angstrom": 2.544, "formation_energy_ev_per_atom": -0.095, "bulk_modulus_gpa": 16.261, "shear_modulus_gpa": 7.853, "failures": [], "structure_from_the_learned_potential": {"cubic_cell_side_angstrom": 14.352, "positions_angstrom": {"As": [[6.571, 13.453, 2.364], [9.563, 0.625, 5.861], [7.292, 1.336, 5.126], [8.757, 0.449, 8.201], [7.263, 3.636, 7.795], [8.912, 12.37, 12.479], [9.807, 7.276, 0.822], [7.938, 3.732, 5.399], [0.164, 9.25, 3.081], [12.21, 7.326, 4.89], [6.508, 1.276, 7.51], [13.937, 5.706, 4.122], [7.661, 4.075, 1.938], [6.86, 11.345, 11.59], [10.828, 13.71, 2.77], [7.887, 12.599, 4.313], [12.388, 11.113, 5.734], [8.107, 12.42, 7.994], [0.624, 6.996, 2.296], [10.262, 3.025, 5.958], [12.759, 0.753, 3.683], [13.857, 9.093, 5.514], [6.405, 12.956, 9.784]], "Ge": [[10.192, 1.342, 11.861], [3.494, 7.427, 10.008], [12.394, 8.453, 11.318], [11.784, 8.1, 8.316], [13.22, 9.353, 14.132], [9.475, 5.65, 13.39], [2.777, 4.259, 11.701], [10.726, 10.047, 7.215], [11.026, 2.517, 3.678]], "Sb": [[13.554, 12.099, 7.981], [2.511, 1.232, 14.141], [9.503, 5.775, 2.974], [3.078, 13.569, 8.326], [6.469, 4.652, 11.712], [13.999, 13.727, 0.485], [11.373, 4.69, 11.693], [2.122, 3.723, 5.531], [13.635, 1.282, 11.74], [4.373, 12.783, 3.737], [4.844, 4.785, 7.579], [9.094, 10.232, 3.743], [7.217, 7.946, 0.706], [0.271, 1.395, 7.913], [4.915, 8.776, 6.519], [3.073, 6.953, 3.439], [4.623, 2.596, 3.166], [2.494, 7.701, 13.529], [2.198, 10.913, 1.925], [6.14, 11.227, 0.935], [3.799, 0.441, 11.595]], "Se": [[13.704, 1.647, 1.677], [4.578, 11.563, 9.031], [1.275, 3.428, 13.336], [5.585, 6.368, 5.675], [8.236, 0.337, 12.782], [8.246, 3.647, 13.964], [9.401, 1.286, 2.383], [3.942, 8.358, 1.149], [0.569, 12.792, 2.704], [1.43, 6.23, 5.753], [11.618, 4.426, 2.325], [2.255, 3.743, 2.917], [14.049, 2.974, 5.941], [3.716, 2.692, 10.213], [6.052, 5.782, 1.699], [11.737, 2.554, 13.336], [3.899, 8.967, 11.753], [13.26, 7.152, 13.129], [5.251, 12.346, 13.079], [6.991, 8.873, 3.209], [7.796, 6.82, 12.094], [8.686, 11.256, 0.257], [12.53, 0.052, 7.303], [10.503, 7.462, 10.262], [3.468, 0.721, 4.559], [9.571, 3.213, 10.467], [3.231, 9.36, 4.608], [1.097, 10.22, 13.867], [5.958, 12.062, 5.677], [4.372, 5.202, 13.191], [11.489, 13.175, 0.513], [10.102, 11.441, 9.053], [4.864, 1.734, 0.719], [8.843, 9.169, 6.116], [11.655, 14.104, 10.934], [1.512, 12.214, 6.753], [12.418, 9.676, 1.98], [11.978, 6.161, 6.995], [1.698, 5.88, 10.351], [11.888, 10.448, 12.499], [13.727, 2.996, 9.788], [2.78, 8.445, 8.012], [1.643, 13.652, 10.574], [13.825, 8.721, 9.436], [5.633, 6.403, 9.544]]}}, "structure_relaxed_by_dft": {"cubic_cell_side_angstrom": 14.295, "positions_angstrom": {"As": [[6.925, 13.247, 2.563], [9.385, 0.299, 5.643], [7.189, 1.21, 4.929], [8.563, 0.195, 8.009], [7.098, 3.37, 7.766], [8.912, 12.332, 12.352], [9.719, 7.292, 0.902], [7.937, 3.59, 5.427], [0.234, 9.573, 3.108], [12.089, 7.353, 4.731], [6.339, 1.044, 7.299], [13.909, 5.827, 4.015], [7.618, 4.101, 2.104], [6.744, 11.303, 11.675], [10.918, 13.645, 2.671], [7.798, 12.305, 4.624], [12.209, 11.077, 5.732], [7.831, 12.12, 7.991], [0.627, 7.296, 2.284], [10.18, 2.807, 6.07], [12.808, 0.811, 3.677], [13.72, 9.089, 5.425], [6.24, 12.855, 9.828]], "Ge": [[10.207, 1.336, 11.773], [3.572, 7.269, 10.057], [12.316, 8.393, 11.314], [11.756, 7.997, 8.278], [13.244, 9.437, 14.051], [9.453, 5.596, 13.439], [2.763, 4.051, 11.8], [10.644, 9.912, 7.221], [10.984, 2.507, 3.78]], "Sb": [[13.504, 12.094, 7.891], [2.761, 0.67, 0.105], [9.442, 5.856, 3.085], [3.258, 13.29, 7.562], [6.457, 4.443, 11.862], [14.057, 14.1, 0.426], [11.362, 4.58, 11.776], [2.125, 3.853, 5.403], [13.762, 1.215, 11.577], [4.467, 13.134, 3.606], [4.736, 4.67, 7.649], [9.24, 10.264, 3.77], [7.097, 7.861, 0.676], [0.359, 1.442, 7.76], [4.884, 8.658, 6.537], [3.079, 7.098, 3.366], [4.668, 2.727, 3.135], [2.419, 7.827, 13.554], [2.81, 12.085, 1.364], [6.312, 11.078, 0.975], [3.476, 0.083, 11.528]], "Se": [[13.65, 1.97, 1.751], [4.352, 11.485, 9.173], [1.182, 3.19, 13.235], [5.465, 6.193, 5.687], [8.198, 0.329, 12.59], [8.189, 3.603, 14.07], [9.394, 1.247, 2.449], [3.944, 8.514, 1.187], [0.578, 12.76, 2.494], [1.362, 6.342, 5.68], [11.48, 4.409, 2.385], [2.318, 3.902, 2.787], [14.004, 3.086, 5.822], [3.879, 2.465, 10.399], [5.984, 5.779, 1.867], [11.529, 2.506, 13.394], [4.08, 8.807, 11.78], [13.166, 7.169, 13.183], [5.329, 12.528, 13.194], [7.002, 9.116, 3.109], [7.716, 6.695, 12.132], [8.847, 11.31, 0.234], [12.543, 0.104, 7.12], [10.461, 7.377, 10.201], [3.321, 0.941, 4.54], [9.551, 3.248, 10.438], [3.328, 9.422, 4.61], [1.138, 10.209, 13.573], [5.029, 12.155, 5.948], [4.35, 5.05, 13.264], [11.584, 13.343, 0.388], [9.892, 11.31, 9.021], [5.126, 1.543, 0.886], [8.877, 8.945, 6.01], [11.609, 14.083, 10.738], [1.36, 11.9, 6.455], [12.378, 9.749, 1.935], [11.856, 6.142, 6.837], [1.788, 5.738, 10.394], [11.811, 10.425, 12.417], [13.755, 2.995, 9.635], [2.794, 8.28, 8.066], [1.153, 13.686, 10.482], [13.773, 8.606, 9.447], [5.684, 6.224, 9.548]]}}, "run_times": ["melt and quench on a learned NEP in LAMMPS, and an anneal on PET-MAD-S 1.6, 6 runs (98 to 102 atoms): 1,032 to 1,135 s each on 4 vCPUs (AMD EPYC).", "r²SCAN+rVV10 relaxation in VASP, 6 runs (98 to 102 atoms): 494 to 1,409 s each on 16 vCPUs (AMD EPYC, Intel Xeon).", "r²SCAN response to a field in VASP, 4 runs (98 to 102 atoms): 1,172 to 2,869 s each on 16 vCPUs (AMD EPYC, Intel Xeon).", "r²SCAN+rVV10 force constants in VASP, 4 runs (98 to 102 atoms): 433 to 786 s each on 16 vCPUs (AMD EPYC).", "r²SCAN+rVV10 elastic constants in VASP, 6 runs (98 to 102 atoms): 1,049 to 1,872 s each on 16 vCPUs (AMD EPYC).", "HSE06 levels in VASP, 4 runs (98 to 102 atoms): 179 to 285 s each on 16 vCPUs (AMD EPYC, Intel Xeon).", "r²SCAN optical spectrum in VASP, 4 runs (98 to 102 atoms): 582 to 796 s each on 16 vCPUs (AMD EPYC)."]}